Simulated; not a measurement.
{"formula": "Ag3Sn3Se8", "space_group": "R-3m", "property": "Bader charges", "method": {"name": "r²SCAN+rVV10, with Bader's analysis of the density", "program": "our DFT code", "known_error": "In our tests on over 100 crystals, our DFT code's and VASP's mean charges of an element differed by 0.01 e in the median, and by about 0.3 e at most, in perchlorates, where our DFT code's match a calculation with all the electrons."}, "notes": ["Sites are numbered by element in the order of the structure's list, and are given only where an element's atoms differ by 0.05 e or more.", "A Bader charge is not an oxidation state: in a salt it's usually smaller, and in an alloy it also counts how the atoms share the space.", "Our own script averages the atoms' charges, and gives any maximum of the density on a bond between two like atoms of a non-metal or metalloid to those atoms.", "Electrons between the atoms, as in an electride, count as an atom's unless the density has a maximum there.", "The values leave out spin–orbit coupling."], "caution": "The crystal's structure or ground state is in some doubt; see the notes after the results.", "structure": {"cell": {"a": 7.96, "c": 19.412}, "sites": [["Ag", "3a", 0, 0, 0], ["Ag", "6c", 0, 0, 0.3878], ["Sn", "9d", 0.5, 0, 0.5], ["Se", "6c", 0, 0, 0.2473], ["Se", "18h", 0.1539, 0.8461, 0.0871]], "relaxed_in": "r²SCAN+rVV10", "starting_structure": "a calculated one from the Alexandria database"}, "values": {"mean_charges_e": {"Ag": 0.38, "Sn": 1.36, "Se": -0.65}, "charges_of_unlike_sites_e": {"Ag1": 0.44, "Ag2": 0.35, "Se1": -0.74, "Se2": -0.62}, "mean_basin_volumes_Å3": {"Ag": 21.7, "Sn": 17.4, "Se": 29.7}}, "ground_state": {"method": "r²SCAN+rVV10", "program": "our DFT code", "energy_above_hull_meV_per_atom": 32, "magnetic_order": "ferromagnetic", "kind_of_order_is_decided_in_this_method": false}, "notes_on_the_results": {"notes": ["The remaining notes are on the crystal's structure and ground state.", "The magnetic order is undecided, since a rougher run with opposed spins, which are slight within the atomic spheres, ended near or below parallel spins and wasn't followed up. DFT often gives a metal weak moments that the real one lacks, so this one's may not be real."]}, "run_times": {"this_property": ["Our DFT code, r²SCAN+rVV10 single point with Bader charges (14 atoms, 7×7×7 k-mesh, spin-polarised): 58 s on 16 vCPUs (AMD EPYC)."]}}